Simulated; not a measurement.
{"formula": "LaMgRhIn3", "space_group": "Pmma", "property": "electric field gradients and quadrupole couplings", "method": {"name": "r²SCAN", "program": "dft", "known_error": "In our tests on 74 crystals, 83 quadrupole couplings of various elements lay typically 10% from the measured ones, and within 25% four times in five, though small ones can be far off."}, "notes": ["The gradients are for atoms at rest. Vzz is the tensor's principal value of largest size. A coupling is the size of eQVzz/h, for the isotope's tabulated quadrupole moment Q (Stone, IAEA, INDC(NDS)-0833, 2021). A site's number counts its element's sites in the structure's order.", "Spin–orbit coupling is left out, which can move the gradients at and beside In. In our tests it moved some heavy elements' by next to nothing, and Bi's in Bi₂Se₃ by over half."], "caution": "Some of these results are doubtful; see the notes after them.", "structure": {"cell": {"a": 8.363, "b": 4.401, "c": 7.446}, "sites": [["La", "2e", 0.25, 0, 0.3962], ["Mg", "2a", 0, 0, 0], ["Rh", "2e", 0.25, 0, 0.7934], ["In", "2f", 0.25, 0.5, 0.0518], ["In", "4j", 0.0583, 0.5, 0.6974]], "relaxed_in": "r²SCAN", "starting_structure": "a guess, made by putting other elements into another crystal's structure, and relaxing or resizing it with learned potentials"}, "values": {"sites": {"La": {"Vzz_1e21_V_per_m2": -5.8, "asymmetry": 0.95, "isotope": "139La", "quadrupole_coupling_size_MHz": 28.9, "highest_NQR_line_MHz": 5.59}, "Mg": {"Vzz_1e21_V_per_m2": -2.94, "asymmetry": 0.02, "isotope": "25Mg", "quadrupole_coupling_size_MHz": 14.1, "highest_NQR_line_MHz": 4.24}, "Rh": {"Vzz_1e21_V_per_m2": -2.81, "asymmetry": 0.89}, "In1": {"Vzz_1e21_V_per_m2": -8.95, "asymmetry": 0.81, "Vzz_axis": "along b", "isotope": "115In", "quadrupole_coupling_size_MHz": 167, "highest_NQR_line_MHz": 26.3}, "In2": {"Vzz_1e21_V_per_m2": -10.5, "asymmetry": 0.56, "Vzz_axis": "along b", "isotope": "115In", "quadrupole_coupling_size_MHz": 196, "highest_NQR_line_MHz": 31.9}}}, "ground_state": {"method": "r²SCAN", "program": "dft", "energy_above_hull_meV_per_atom": 0, "magnetic_order": "none"}, "notes_on_the_results": {"notes": ["By Löwdin's projections, In1's p orbital along the axis of Vzz holds 0.98 electrons, and the two across it 0.74 each on average; In2's p orbital along the axis of Vzz holds 0.91 electrons, and the two across it 0.71 each on average. These counts move charge from anions to cations, so they compare only between sites with like neighbours, and to about 0.03 electron. In our tests such counts followed large changes of a gradient, but not always those of about 10%.", "At La, Mg and Rh, a coarser mesh of k-points may change the gradient by up to a quarter, or by 0.04 × 10²¹ V/m² where it is small.", "Where the asymmetry is near 1, Vzz's sign and axis say little."]}, "run_times": {"this_property": ["r²SCAN single point with electric field gradients, 2 runs (12 atoms): 13 s (320 k-points) and 25 s (720 k-points) on 16 vCPUs (AMD EPYC).", "r²SCAN single point (12 atoms, 320 k-points): 18 s on 16 vCPUs (AMD EPYC).", "Together these used 15 vCPU-minutes."]}}